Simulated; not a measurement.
{"material": "amorphous Si₉Ge₇Te₆₂Se₂₂", "nominal_atomic_percent": {"Ge": 7.0, "Se": 22.0, "Si": 9.0, "Te": 62.0}, "how_its_cells_were_made": "A learned potential (a NEP) cooled 6 melts of about 100 atoms (starting temperature 1200 K) at 0.7 K/ps, under 0.3 GPa, and another, PET-MAD, annealed them. VASP, in r²SCAN+rVV10 without spin, then relaxed each glass's atoms and volume at 0 K. The melts were cooled under a load, which was chosen to bring six trial glasses near their measured densities. So fast a quench leaves more disorder than a real glass has, and the composition may really crystallise or unmix.", "cell": "Number 2 of 6. One cell's values scatter about the glass's.", "atoms_in_the_cell": {"Ge": 7, "Se": 22, "Si": 9, "Te": 62}, "structure": {"method": "A learned potential's quench, last relaxed in r²SCAN+rVV10 by our DFT code.", "cubic_cell_side_angstrom": 15.134, "positions_angstrom": {"Ge": [[1.82, 2.63, 9.37], [1.51, 3.87, 5.97], [13.47, 5.44, 0.23], [3.4, 7.96, 13.07], [0.74, 11.23, 3.46], [3.51, 9.72, 9.6], [7.84, 9.52, 0.99]], "Se": [[9.72, 8.1, 0.59], [14.07, 4.89, 8.52], [15.0, 1.54, 8.54], [10.83, 9.91, 12.66], [12.8, 7.3, 10.75], [10.32, 5.89, 8.37], [2.66, 4.39, 7.98], [0.96, 13.08, 10.59], [13.28, 11.93, 8.37], [7.14, 9.59, 13.83], [13.78, 14.76, 5.92], [14.15, 10.36, 11.63], [1.37, 7.26, 11.98], [1.58, 13.4, 7.15], [14.26, 11.03, 5.2], [13.28, 5.15, 2.59], [1.96, 1.57, 5.39], [9.91, 9.47, 9.24], [9.2, 6.9, 12.01], [13.64, 7.64, 14.41], [0.58, 4.77, 14.87], [12.64, 8.1, 6.97]], "Si": [[0.64, 0.35, 6.79], [14.58, 12.74, 6.64], [12.51, 6.53, 8.62], [9.18, 8.59, 13.56], [10.74, 8.31, 11.03], [14.94, 12.35, 12.43], [10.41, 8.02, 7.53], [15.01, 11.26, 9.72], [0.67, 6.94, 14.12]], "Te": [[10.94, 10.79, 3.34], [14.05, 4.41, 6.0], [5.99, 8.39, 2.46], [11.8, 0.1, 9.49], [6.75, 11.63, 10.39], [8.55, 11.85, 1.95], [4.71, 11.77, 8.5], [11.67, 4.36, 13.88], [2.5, 8.0, 0.37], [1.0, 3.77, 11.55], [2.64, 9.51, 4.12], [4.8, 4.73, 15.06], [5.57, 1.41, 8.22], [3.87, 10.33, 12.09], [7.4, 6.05, 3.3], [1.22, 9.63, 8.34], [3.5, 0.69, 9.82], [5.1, 7.89, 6.61], [2.68, 1.13, 13.6], [8.33, 2.25, 6.31], [11.06, 13.81, 3.81], [8.37, 13.57, 9.28], [3.39, 13.6, 13.28], [6.13, 13.17, 0.71], [1.29, 12.26, 14.47], [5.3, 14.53, 6.21], [7.2, 4.75, 6.75], [5.24, 6.12, 12.74], [14.67, 9.92, 1.55], [7.97, 13.48, 13.76], [1.78, 13.57, 3.01], [9.05, 8.51, 5.48], [7.44, 4.81, 0.81], [9.63, 12.28, 7.17], [12.21, 1.92, 15.09], [5.95, 2.0, 13.25], [0.82, 7.3, 3.72], [12.5, 11.54, 1.17], [12.2, 2.34, 11.0], [8.56, 3.0, 12.85], [10.97, 13.44, 11.43], [7.3, 0.52, 2.64], [2.59, 5.2, 3.97], [9.28, 2.92, 2.88], [0.29, 2.0, 1.85], [4.9, 7.55, 9.31], [4.4, 12.33, 3.8], [11.13, 2.62, 6.48], [10.76, 5.53, 2.93], [5.17, 1.25, 4.18], [14.63, 1.56, 12.31], [6.98, 9.95, 6.65], [6.39, 14.77, 11.9], [2.9, 1.48, 1.22], [9.63, 1.29, 0.53], [13.05, 13.8, 13.28], [4.38, 10.91, 1.42], [11.66, 1.68, 3.93], [8.83, 2.66, 10.16], [8.63, 13.96, 5.16], [6.66, 4.29, 9.47], [14.23, 14.61, 1.91]]}}, "density": {"method": "The volume that VASP's r²SCAN+rVV10 gave after the learned potential's quench.", "known_error": "It was about 4% under the measured density in 32 chalcogenide glasses and films.", "g_per_cm3": 4.99}, "thermal_conductivity": {"method": "Calculated by the harmonic theory of Allen and Feldman, in r²SCAN+rVV10 without spin, by our plane-wave PAW DFT code. That relaxed the cell's atoms again at its volume, to 0.003 eV/Å, and found its force constants by perturbation theory, at 300 eV and Γ. They were interpolated to 4×4×4 wavevectors, with the long-ranged forces of the Born charges. A mode's diffusivity sums its couplings to the others by the heat flux, and we gave that sum's delta function a Gaussian's standard deviation of 0.29 meV, which is four spacings of the lower half of the modes. The modes have Bose–Einstein statistics, and the structure is frozen at every temperature. Anharmonicity, the long free paths of sound waves, any electrons' heat and a film's interfaces are left out.", "known_error": "It usually reads low, and it failed its check on changes. For about 35 chalcogenide glasses and films at room temperature, it gave a median of about 0.75 of the measured value, and 0.6 to 1.15 for eight in ten. Most bulk selenides read about 0.7, as did Ge₂Sb₂Te₅, the best-measured film, while one laboratory's films and two Te-rich glasses mostly read high. It followed the changes among bulk Ge–Ga–Se glasses, but among like tellurides it did worse than assuming none. Other temperatures are unchecked, and many such glasses soften or crystallise below 600 K.", "at_300_k_w_per_m_k": 0.121, "along_x_y_and_z_at_300_k_w_per_m_k": [0.117, 0.126, 0.12], "by_temperature_w_per_m_k": {"100 K": 0.115, "150 K": 0.119, "200 K": 0.12, "250 K": 0.121, "300 K": 0.121, "400 K": 0.122, "500 K": 0.122, "600 K": 0.122}}, "dielectric_response": {"method": "Perturbation theory in r²SCAN+rVV10 by our DFT code, on one shifted k-point, with the ions' part from the harmonic modes at Γ. One soft mode can dominate that part in a cell.", "known_error": "These weren't checked against measurements, and defect levels in a quenched cell's gap can inflate them. In 99 chalcogenide cells the electronic constant was a median 6% above that of a method in VASP, and the static one 9%. In this cell, the program warned that the k-points may be too few for this response.", "electronic_dielectric_constant": 12.6, "static_dielectric_constant": 24.6, "mean_born_charges_e": {"Ge": 2.35, "Se": -1.4, "Si": 2.42, "Te": -0.12}}, "run_times": ["r²SCAN+rVV10 relaxation, perturbation theory with a field and Allen–Feldman sums in our DFT code (100 atoms): 3,171 s on 16 vCPUs (AMD EPYC)."]}